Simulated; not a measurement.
{"series": "Scattering at Al(100), under a thin layer or a sheet", "what_changes": "the layer", "about": "These values are gathered from the members' own records, and the series may have further members that aren't given here. A pair of members is compared in the methods that have both. The methods disagree on it if two put it in opposite orders, each by more than any stated margin, and it's otherwise too close to tell if one is within that margin. Signs are counted likewise. A percentage is null where the mean size is within the margin. Agreement between methods doesn't show that they're right.", "quantities": [{"quantity": "drift_lost", "methods_and_checks": ["Plane-wave PAW DFT in the DFT code gave the probabilities with which the face reflects each Bloch state at the Fermi level of a half-infinite crystal into each other one. Boltzmann's equation then gave what that costs a current along the face, with the crystal's own band velocities and one mean free path for all states. Nothing is fitted. Structures were relaxed in r²SCAN (with rVV10 under a sheet), in cells about 1 nm wide, but for steps and ordered layers. A learned potential first relaxed any defects and roughness, and annealed or melted any cover that was laid at random, which may have ordered. All methods share those structures. Faces and their endings were chosen by their geometry, and not by their energies. drift_lost is 0 for a face that keeps every electron's velocity along it, and 1 for a diffuse one, and it passes 1 where electrons are turned back. One minus it is the specularity that gives a thick film the same resistivity under Fuchs' boundary condition on this crystal's own Fermi surface. That isn't the one that the free-electron formula would fit, nor the share that keeps its wavevector. The added resistivity times the thickness is for one such face on a film that is much thicker than the mean free path, and doesn't depend on that path. Both are means over the current's directions in the face, unless one is named. A point defect's cross-section is the rise in drift_lost over the flat bare face's, times the area for each defect. The atoms are frozen. Left out are roughness on scales beyond the cell, any conduction by surface states or by a covering layer itself, collisions while an electron lingers at the face, and a thin film's own quantised bands. This method missed its lab check. The main method differed from 14 measured rises in resistivity of thin single-crystal films, of 6 elemental metals, by a factor of 1.8 on average (all too low), with a guessed roughness or cover and the other face diffuse. In the one magnet it was over fourfold too low. It differed from 12 measured effects of covering or roughening a face by a factor of 2.0 on average, and on differences between one metal's covers did hardly better than predicting none. Nearly all of those measurements are from one laboratory. No compound has a firm check. Earlier calculations of scattering at faces missed too. For adsorbates in eight small cells, a cutoff of 570 eV, a thicker slab and a denser self-consistent mesh each moved drift_lost by at most 1.5%, four times the summed k-points by at most 3% (but one bare face's by 7%), and a deeper and finer relaxation by at most 6%. Cells 1.5 times as wide moved it by at most 3% for four rough faces and by +13% for an oxidised one, and raised four lone adsorbates' cross-sections by 0 to 23%. A smearing of 0.2 eV can itself change a face's reflections. Quantum wave packets, in tight-binding models fitted to DFT, were run on wide unrelaxed films 4 to 10 nm thick, with a lifetime of 15 fs. Their rise over the bulk's resistivity was the following multiple of this model's for the same finite film: 1.07 to 1.4 for rough Cu(111) and Cu(100), 1.4 to 1.6 for rough Rh(111), 1.6 to 2.4 for rough Mo(100), 0.8 to 0.9 for flat Cu(111), 1.2 to 1.3 for flat Rh(111), and 1.6 to 1.9 for flat Mo(100). On flat Cu(100) they gave a rise of 2 to 4%, where this model gives under 0.5%."], "members": [{"member": "flat and bare", "r²SCAN": 0.075, "PBEsol": 0.071, "LAK": 0.069}, {"member": "a thin quenched layer of Al2O3", "note": "Its two samples' drift_lost differs by 0.15.", "r²SCAN": 0.746, "PBEsol": 0.731, "LAK": 0.759}, {"member": "a thin quenched layer of SiO2", "r²SCAN": 0.748, "PBEsol": 0.726, "LAK": 0.763}, {"member": "a thin quenched layer of TiN", "note": "So thin a layer of TiN can crystallise as it cools, and its scattering then hangs on how its count of atoms fits the cell. Sample 1 of the layer is at least partly crystalline: in its most ordered slice of 16 heavy atoms, the strongest Bragg peak off the normal is 0.77 of the way from that of random places to a lattice's. Its two samples' drift_lost differs by 0.08.", "r²SCAN": 0.878, "PBEsol": 0.877, "LAK": 0.886}], "agreement": {"margin": 0.02, "all methods": {"on_each_member's_sign": {"agree": 4, "disagree": 0}, "on_each_pair's_order": {"agree": 5, "disagree": 0, "too_close_to_tell": 1}}, "PBEsol against r²SCAN": {"on_each_member's_sign": {"agree": 4, "disagree": 0}, "on_each_pair's_order": {"agree": 5, "disagree": 0, "too_close_to_tell": 1}, "mean_difference": -0.0105, "mean_absolute_difference_as_percent_of_the_mean_size": 1.7, "mean_absolute_difference_in_changes_between_members_as_percent_of_their_mean_size": 3.1}, "LAK against r²SCAN": {"on_each_member's_sign": {"agree": 4, "disagree": 0}, "on_each_pair's_order": {"agree": 5, "disagree": 0, "too_close_to_tell": 1}, "mean_difference": 0.0075, "mean_absolute_difference_as_percent_of_the_mean_size": 1.7, "mean_absolute_difference_in_changes_between_members_as_percent_of_their_mean_size": 2.8}}}]}